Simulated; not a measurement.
{"formula": "YMg2", "space_group": "P6_3/mmc", "property": "vacancy", "of": {"defect": "Y vacancy", "ends_as": "Mg on Y's site beside a vacancy of Mg", "charge": 0}, "method": {"name": "r²SCAN supercell, relaxed in a fixed cell", "program": "dft", "known_error": "In 25 pure metals the vacancy's energy was 0.3 eV from the measured one on average and up to 1.1 eV off; no alloy or metallic compound was checked, and of magnetic compounds only two oxides, whose O vacancies were 0.3 and 0.9 eV too high."}, "notes": ["It is in a supercell of 48 atoms that repeats every 9.9 Å.", "Its cell was run without spin, so no moment was looked for.", "In the compound the chemical potential of Y is at most its element's, and wherever it is lower, the vacancy costs less by as much."], "values": {"formation_energy_with_its_atom_put_in_its_element_eV": 1.61, "the_same_with_no_atom_moved_eV": 2.07, "element_as": "hcp Y (space group P6_3/mmc, ferromagnetic in r²SCAN, unlike the real metal; the moments lower that metal by about 40 meV per Y atom)", "change_of_net_moment_muB": null}, "structure": {"cell": {"a": 6.051, "c": 9.866}, "sites": [["Y", "4f", "1/3", "2/3", 0.0652], ["Mg", "2a", 0, 0, 0], ["Mg", "6h", 0.8291, 0.6582, 0.25]], "relaxed_in": "r²SCAN", "starting_structure": "a measured one from the Crystallography Open Database"}, "ground_state": {"method": "r²SCAN", "program": "dft", "energy_above_hull_meV_per_atom": 0, "magnetic_order": "none"}, "notes_on_the_results": {"notes": ["Relaxing moves the nearest atoms: 12 Mg by between 3.44 Å inwards and 0.01 Å outwards; 4 Y by between 0.07 Å inwards and 0.03 Å outwards. One Mg atom moves into the empty site and leaves its own, so the defect is an antisite beside a vacancy of Mg. The distances that shorten by 0.4 Å or more, to under 3.6 Å, are 2 Mg–Mg from 6.76 to 3.46 Å, 2 Mg–Mg from 6.04 to 3.51 Å and 4 Mg–Mg from 5.23 to 3.53 Å.", "A learned potential (PET-OMat) gave DFT its first guess, and found no other low minimum by pushing the atoms around this vacancy. The potential also relaxed nearby atoms of other elements into the empty site. Only its lowest result was a further starting structure for DFT, with one Mg moved in from 3.5 Å away. That led to the lowest form. A form with the site still empty could persist behind a barrier, which wasn't calculated. Such a search can miss a still lower form. Also relaxed: the same site from its first guess, 0.41 eV higher (its largest move is Y's 0.09 Å)."]}, "run_times": {"this_property": ["The learned potential PET-OMat, relaxations of a supercell with a vacancy (47 atoms, 1 defect position): 28 s on 16 vCPUs (Intel Xeon).", "r²SCAN relaxation in a fixed cell (47 atoms, 3×3×3 k-mesh, 4 steps): 36 s on 16 vCPUs (Intel Xeon).", "r²SCAN single point, 2 runs (12 atoms): 11 s (108 k-points) and 29 s (600 k-points) on 4 vCPUs (Intel Xeon).", "r²SCAN single point, 2 runs (47 atoms): 21 s (3×3×3 k-mesh) and 86 s (150 k-points) on 16 vCPUs (Intel Xeon).", "r²SCAN relaxation in a fixed cell, 2 runs (3×3×3 k-mesh, 4 steps): 73 s (47 atoms) and 3.2 min (48 atoms) on 16 vCPUs (Intel Xeon).", "r²SCAN single point (47 atoms, 150 k-points): 10 min on 16 vCPUs (Intel Xeon).", "Together these used 4.8 vCPU-hours.", "Its runs, timed or not, include those on the perfect crystal, but not any shared ones behind its element's energy.", "Besides those, the learned potential PET-OMat, relaxations with an atom of another element moved into the empty site: 6 min on 16 vCPUs (AMD EPYC), for 64 vacancies at once."]}}